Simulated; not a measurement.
{"formula": "CaMoO4", "space_group": "I4_1/a", "property": "lattice thermal conductivity", "of": {"temperature_K": 600}, "method": {"name": "the phonons' Boltzmann equation with three-phonon, four-phonon and isotope scattering, and wave-like tunnelling between branches, on forces from r²SCAN", "program": "The DFT code, phono3py 4.13 and FourPhonon 1.3, with our own scripts for the force constants", "known_error": "In our test of r²SCAN near 300 K on 7 crystals with such strongly damped phonons, it was typically a factor of 1.4 from the measured value, and mostly too low."}, "notes": ["The conductivity is a mean over directions, for the perfect lattice as it is at 0 K, whether or not that survives to this temperature.", "The force constants were fitted to the forces in 118 randomly displaced supercells, with Born charges found by perturbation theory with r²SCAN.", "The strongest bonds set the cubic forces' share, which says little of a loosely held atom.", "The carriers' medians are weighted by the heat that each mode carries, and that of the free path needn't be the product of the other two. These medians follow whichever modes still carry the heat, so more scattering can raise them.", "Branches are counted from the lowest at each wavevector.", "The phonons' mesh has 810 wavevectors, and a listed mode's share of the heat is that of all its equivalent wavevectors together. The modes nearest Γ also stand for the longer waves that the mesh misses, so their shares, and those of the lowest frequencies, depend on the mesh.", "Tunnelling between branches is in the conductivity, and is left out of the shares of the heat and of the medians. Tunnelling isn't calculated again for any figure in grains, with one isotope or without four-phonon scattering.", "The grains' walls are taken to scatter every phonon.", "Wavevectors q are in the reciprocal axes of the conventional cell.", "The remaining notes are on the crystal's structure and ground state.", "In a wide-gap oxide of Ti, V, Nb, Ta, Mo or W, the gap in r²SCAN is typically 0 to 15% below the measured edge of absorption, by our tests."], "caution": "Some of these results are doubtful; see the notes after them.", "structure": {"origin_choice": 2, "cell": {"a": 5.226, "c": 11.383}, "sites": [["Ca", "4a", 0, 0.25, 0.125], ["Mo", "4b", 0, 0.25, 0.625], ["O", "16f", 0.1506, 0.0075, 0.7097]], "relaxed_in": "r²SCAN", "starting_structure": "a measured one from the Crystallography Open Database"}, "values": {"conductivity_W_per_m_K": 2.0, "conductivity_by_axis_W_per_m_K": {"a": 2.1, "b": 2.1, "c": 2.0}, "isotopically_pure_conductivity_W_per_m_K": 2.1, "conductivity_in_100_nm_grains_W_per_m_K": 1.9, "lattice_thermal_diffusivity_mm2_per_s": 0.7, "isochoric_heat_capacity_MJ_per_m3_K": 2.92, "heat_carriers": {"median_free_path_nm": 5.0, "median_speed_km_per_s": 2.8, "median_lifetime_ps": 1.7, "percent_of_heat_capacity_that_carries_half_the_heat": 1.6}, "frequency_below_which_heat_is_carried_cm-1": {"50%": 75, "90%": 368}, "percent_of_heat_by_frequency_cm-1": {"0 to 100": 63, "100 to 200": 16, "200 to 300": 8, "300 to 400": 5, "400 to 500": 1, "500 to 600": 0, "600 to 700": 0, "700 to 800": 1, "800 to 900": 6}, "percent_of_heat_by_branch": {"1": 21, "2": 24, "3": 20, "4": 4, "5": 2, "6": 2, "7 to 36": 27}, "modes_that_carry_the_most_heat": [{"branch": 3, "at": "q = (1/9, 0, 0)", "equivalent_wavevectors": 4, "frequency_cm-1": 42, "speed_km_per_s": 5.9, "lifetime_ps": 6.3, "percent_of_heat": 3.9}, {"branch": 3, "at": "q = (1/9, 0, 1/5)", "equivalent_wavevectors": 8, "frequency_cm-1": 50, "speed_km_per_s": 5.3, "lifetime_ps": 4.0, "percent_of_heat": 3.2}, {"branch": 2, "at": "q = (1/9, 1/9, 0)", "equivalent_wavevectors": 4, "frequency_cm-1": 30, "speed_km_per_s": 3.8, "lifetime_ps": 12, "percent_of_heat": 2.6}, {"branch": 3, "at": "q = (0, 0, 1/5)", "equivalent_wavevectors": 2, "frequency_cm-1": 31, "speed_km_per_s": 5.2, "lifetime_ps": 12, "percent_of_heat": 2.2}, {"branch": 2, "at": "q = (1/9, 0, 0)", "equivalent_wavevectors": 4, "frequency_cm-1": 22, "speed_km_per_s": 3.8, "lifetime_ps": 7.8, "percent_of_heat": 2.0}, {"branch": 2, "at": "q = (1/9, 0, 1/5)", "equivalent_wavevectors": 8, "frequency_cm-1": 31, "speed_km_per_s": 3.3, "lifetime_ps": 6.6, "percent_of_heat": 2.0}, {"branch": 1, "at": "q = (1/9, 0, 1/5)", "equivalent_wavevectors": 8, "frequency_cm-1": 26, "speed_km_per_s": 3.0, "lifetime_ps": 7.6, "percent_of_heat": 1.9}, {"branch": 1, "at": "q = (1/9, 0, 0)", "equivalent_wavevectors": 4, "frequency_cm-1": 21, "speed_km_per_s": 2.9, "lifetime_ps": 12, "percent_of_heat": 1.7}], "heat_capacity_weighted_anharmonic_linewidth_percent_of_frequency": 5.0, "cubic_forces_at_classical_thermal_displacements_percent_of_harmonic": 20, "four_phonon_percent_of_heat_carrying_phonons_scattering": 13, "tunnelling_percent_of_conductivity": 26}, "measured": ["The measured thermal conductivity of the lattice is 3.82 W/(m K), along c (quoted by Farley, thesis, 1973).", "The measured thermal conductivity of the lattice is 3.95 W/(m K), in the basal plane (quoted by Farley, thesis, 1973).", "Defects scatter too, so a real sample's value tends to lie below a perfect crystal's."], "ground_state": {"method": "r²SCAN", "program": "dft", "energy_above_hull_meV_per_atom": 0, "magnetic_order": "none"}, "notes_on_the_results": {"notes": ["The conductivity would be 16% higher without four-phonon scattering, and unchanged in the relaxation-time approximation.", "Our own correction for the longest sound waves, which phono3py's mesh samples poorly, gives 8% of the conductivity.", "At 600 K its phonons are strongly damped. Heat then also shifts their frequencies, which is left out, and can change the value by a third or more.", "A separate calculation of its harmonic spectrum, by frozen waves, found no imaginary mode at its own wavevectors.", "The remaining notes are on the crystal's structure and ground state.", "Learned potentials relaxed some other structures of this formula and put them higher, and DFT didn't calculate them, so one may still be lower."]}, "run_times": {"this_property": ["Drawing of randomly displaced supercells: 2 s on 4 vCPUs (AMD EPYC).", "r²SCAN single point, 98 runs: from 8 s (36 atoms, 4 k-points) to 53 s (48 atoms, 2×2×2 k-mesh) on 4 vCPUs, summing to 45 min.", "r²SCAN single point, 24 runs: from 7 s (36 atoms, 18 k-points) to 28 s (60 atoms, 6 k-points) on 16 vCPUs, summing to 4.6 min.", "r²SCAN DFPT permittivity and Born charges with their ground state (12 atoms, 75 k-points): 57 s on 16 vCPUs (Intel Xeon).", "phono3py and FourPhonon, phonon Boltzmann transport with three-phonon scattering and randomly sampled four-phonon processes, after a fit of force constants to given forces (12 atoms, 810 three-phonon q-points): 3.0 min on 16 vCPUs (Intel Xeon).", "Together these used 5.3 vCPU-hours."]}}